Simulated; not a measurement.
{"formula": "URu6P4", "space_group": "P-6m2", "property": "orbital make-up of the electronic states", "method": {"name": "r²SCAN, with Löwdin's projections of the states", "program": "our DFT code", "known_error": "In our tests on 61 crystals, our DFT code and VASP agreed within 0.05 eV on a centre and 1 point on a share nine times in ten, but another choice of orbitals often changes a share by 10 to 60% of itself, and typically moves a centre by 0.1 eV, or by 0.3 for an early metal's d and 0.7 for a metal's p."}, "notes": ["Our DFT code projects the states on free atoms' orbitals, made orthogonal by Löwdin's method, and our own script averages over energy, so counts and shares are approximate.", "A shell's centre is the mean energy of the middle 80% of its filled states, over all its element's atoms, and its marks are the means around their 10% and 90% points. Its count includes its share of the bonds, so a formally empty shell has one too.", "Energies are from the Fermi level, and states are counted down to −12 eV, or −17 for U 6d and P 3p. A shell may have gaps between its marks, so its centre is a mean and needn't be a level. Weight in a distant band can pull a mark far out, and the centre too.", "In reality the 5f states of U are much changed by spin–orbit coupling and by correlation, which are left out, so their figures are only a rough guide.", "Densities of states are of both spins, and are converged to about 5%, except beside narrow peaks and in dips. Those at the Fermi level are averaged over about 0.1 eV, so beside a steep edge they take in its tail.", "The rest of the states lies in shells that aren't named, such as most elements' outer s, or in no orbital, as between the atoms. Most metals' empty p shells aren't projected on, so their neighbours' counts and shares take in part of that weight.", "The d shell of U is wide enough to take in part of the neighbours' states, so its weight in the filled states and at the Fermi level can be too high.", "The remaining notes are on the crystal's structure and ground state.", "A partly filled 5f shell has several states in r²SCAN, and a calculation can end in one that is up to 0.1 eV per atom above the lowest, with another gap and another ranking of the magnetic orders. In our tests, r²SCAN's volumes for metals with moments on uranium ran from 4% too small to 7% too large.", "DFT can miss strong correlation in the 5f bands of uranium, so the real states at the Fermi level may be quite different.", "r²SCAN can give a metal moments that are too large, or that the real one lacks, and can choose the wrong order."], "caution": "The crystal's structure or ground state is in some doubt; see the notes after the results.", "structure": {"cell": {"a": 6.885, "c": 3.742}, "sites": [["U", "1a", 0, 0, 0], ["Ru", "3j", 0.533, 0.467, 0], ["Ru", "3k", 0.1974, 0.8026, 0.5], ["P", "1c", "1/3", "2/3", 0], ["P", "3k", 0.8065, 0.1935, 0.5]], "relaxed_in": "r²SCAN", "starting_structure": "a calculated one from the Alexandria database"}, "values": {"filled_shells": {"U 6d": {"electrons_per_atom": 2.8, "centre_eV": -3.74, "lower_mark_eV": null, "upper_mark_eV": -1.1}, "U 5f": {"electrons_per_atom": 2.9, "centre_eV": -0.93, "lower_mark_eV": -3.0, "upper_mark_eV": -0.1}, "Ru 4d": {"electrons_per_atom": 7.3, "centre_eV": -2.93, "lower_mark_eV": -6.1, "upper_mark_eV": -0.8}, "P 3p": {"electrons_per_atom": 3.3, "centre_eV": -5.29, "lower_mark_eV": -7.2, "upper_mark_eV": -2.1}}, "states_at_the_fermi_level_per_eV_per_atom": 0.63, "mean_states_per_eV_per_atom_in_ranges_from_the_fermi_level": {"−1.5 to 0 eV": 0.97, "−0.3 to 0 eV": 0.7, "0 to 0.3 eV": 0.36, "0 to 1.5 eV": 0.64}, "shares_at_the_fermi_level_percent": {"Ru 4d": 57, "U 5f": 29, "P 3p": 7, "U 6d": 2, "the rest": 5}, "states_at_the_fermi_level_per_eV_per_atom_of_its_element": {"U 6d": 0.15, "U 5f": 2.0, "Ru 4d": 0.66, "P 3p": 0.12}}, "ground_state": {"method": "r²SCAN", "program": "our DFT code", "energy_above_hull_meV_per_atom": 0, "magnetic_order": "ferromagnetic"}, "notes_on_the_results": {"notes": ["Part of U 6d lies far down, among the s bands, which pull its lower mark down to −9.9 eV, so that isn't given as a value.", "Within 1.5 eV of the Fermi level the density of states, per eV and atom and averaged over about 0.1 eV, is highest (1.48) at −1.35 eV. It stays above half of that from −2.58 to −0.73 eV, which reaches beyond those 1.5 eV. Within 1.5 eV of the Fermi level it is lowest (0.28) at +0.20 eV.", "The remaining notes are on the crystal's structure and ground state.", "The ground state's moments on uranium are the spins alone, without the orbital moments that spin–orbit coupling brings. The real moments on uranium, and their order, may be quite different, and in many such metals they vanish."]}, "run_times": {"this_property": ["Our DFT code, r²SCAN single point with density of states (11 atoms, 360 k-points, 2,178-point k-mesh for the density of states, spin-polarised): 1.7 min on 16 vCPUs (Intel Xeon)."]}}